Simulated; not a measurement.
{"formula": "WMo2Br12", "space_group": "P-31m", "property": "refractive index and optical absorption", "method": {"name": "r²SCAN+U+rVV10 by independent particles, moved to HSE06's gap, without excitons, local fields, phonons or spin–orbit coupling", "program": "dft", "known_error": "We have no test on magnets, and in our tests on 54 other crystals with direct gaps over 1.2 eV, it missed the refractive index measured below the gap by 3% on average."}, "notes": ["In a magnet one shift for all transitions is crude, and those within an ion's own shell, which colour many such crystals, are missing. Local fields would lower the index and the absorption most for light polarised perpendicular to its layers. In our tests on four layered semiconductors, that index less the one within the layers was 0.2 to 0.6 too high, so a large birefringence may be half the real one, and a small one many times too small or of the wrong sign. If p, d or f levels of W form a band edge, spin–orbit coupling mixes them, which can brighten a weak or forbidden transition, though not one that parity forbids.", "Spin–orbit coupling, which is left out, may change the gap and this spectrum.", "The onsets share the error of HSE06's gap. In our one test on a magnet of a 4d or 5d metal HSE06's gap was about 2 eV wider than the measured one, and in 44 magnetic insulators of 3d metals it missed by 0.7 eV on average.", "The remaining notes are on the crystal's structure and ground state.", "r²SCAN+U+rVV10 can choose the wrong magnetic order, or give one to a crystal that really has none."], "caution": "The crystal's structure or ground state is in some doubt; see the notes after the results.", "structure": {"cell": {"a": 6.486, "c": 12.058}, "sites": [["W", "1a", 0, 0, 0], ["Mo", "2d", "1/3", "2/3", 0.5], ["Br", "6k", 0.3104, 0, 0.1174], ["Br", "6k", 0.342, 0, 0.6262]], "relaxed_in": "r²SCAN+U+rVV10 (U = 3 eV on W and 2.7 eV on Mo)", "starting_structure": "a calculated one, made by putting other elements into a structure from the Materials Project or the Crystallography Open Database and relaxing it with the learned potential PET-OMat"}, "values": {"refractive_index_at_long_wavelengths": 2.56, "electronic_permittivity": 6.57, "refractive_index_at_589_nm": 2.43, "refractive_index_at_589_nm_by_polarisation": {"across c": 2.38, "along c": 2.58}, "birefringence_at_long_wavelengths": 0.047, "birefringence_at_589_nm": 0.198, "abbe_number": null, "onset_of_direct_absorption_at_1_per_μm_eV": 1.32, "onset_above_band_gap_eV": 0.03, "onset_of_direct_absorption_at_10_per_μm_eV": 1.55, "direct_absorption_at_589_nm_per_μm": 23, "efficiency_of_an_ideal_solar_cell_0.5_μm_thick_by_direct_absorption_percent": 32.0}, "ground_state": {"method": "r²SCAN+U+rVV10", "program": "dft", "energy_above_hull_meV_per_atom": 2, "magnetic_order": "antiferromagnetic"}, "notes_on_the_results": {"notes": ["Every transition is moved down by 0.01 eV, which makes the least direct gap 1.29 eV, as in HSE06. That is also its band gap.", "The transition across r²SCAN+U+rVV10's least direct gap, at M, is weak: its Kane energy 2|p|²/m is 0.08 eV, as a mean over polarisations (0.09 across c and 0.07 along c). No transition at that point up to 3.0 eV higher has a mean Kane energy of 1 eV.", "The polarisations' onsets lie close together: their spread, from where one reaches 1 per μm to where all do, is 0.06 eV.", "Up to 8 eV, the mean ε₂, smoothed by 0.1 eV, has peaks of 6.6 at 1.8 eV, 3.9 at 4.2 eV, 5.6 at 5.0 eV and 4.3 at 6.8 eV.", "Light of 589 nm lies above the direct gap, so the index there is the real part of a complex one, which we haven't tested and which can change fast with the wavelength. The mean index doesn't rise from 656 nm to 486, where it is 2.49 and 2.06, so it has no Abbe number.", "Sunlight (AM1.5G) offers 36.0 mA/cm² above the band gap of 1.29 eV, of which a film 500 nm thick on a mirror, with no reflection at its front, absorbs 34.9. With only the radiative loss of a perfect absorber with that gap, a film's efficiency would be 32.0%.", "The remaining notes are on the crystal's structure and ground state.", "A U works against bonds between atoms of Mo or W, and favours moments in their place. In this crystal, atoms of Mo or W have moments, and their polyhedra share edges or faces. Not all such neighbours really bond. But if these do, their moments, their couplings and the gap may be false, and a form with shorter bonds may be more stable.", "The gap in r²SCAN+U+rVV10 may be too narrow, but a U on Mo or W can also open a gap in a crystal that is really a metal."]}, "run_times": {"this_property": ["HSE06 single point with band energies (15 atoms, 32 k-points, bands at 2 k-points, spin-polarised): 2.6 min on 16 vCPUs (Intel Xeon).", "PBEsol+U single point (15 atoms, 12 k-points, spin-polarised): 15 s on 4 vCPUs (Intel Xeon).", "HSE06 single point (15 atoms, 32 k-points, spin-polarised): 56 s on 16 vCPUs (Intel Xeon).", "r²SCAN+U+rVV10 single point with independent-particle optics (15 atoms, 108 k-points, 156 bands, k·p interpolation between the k-points, spin-polarised): 2.2 min on 16 vCPUs (Intel Xeon).", "r²SCAN+U+rVV10 single point with independent-particle optics (15 atoms, 108 k-points, 1 k-point for the optics, 39 empty bands, spin-polarised): 85 s on 16 vCPUs (Intel Xeon).", "Together these used 1.9 vCPU-hours."]}}